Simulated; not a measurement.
{"formula": "Y4PdPt3", "space_group": "Pmm2", "property": "relaxed structure and formation energy", "method": {"name": "r²SCAN", "program": "our DFT code", "known_error": "On alloys and other crystals with few anions or none in our tests, it missed measured formation enthalpies by 0.05 eV per atom and volumes by 1.5% on average. Its competing phases and elements may have used any of our builds. Put on one zero, their energies agreed within 0.13 meV per atom in nine of ten, but about one magnetic run in fifty ended in another state."}, "notes": ["A learned potential took the relaxation's first steps, and DFT finished it. No distortion of lower symmetry was looked for, except any that an order of spins or orbitals brings, so the crystal may be unstable against one.", "The values with spin–orbit coupling rest on a further run, with no atom moved. All the others leave it out. In our tests on six compounds, our DFT code and VASP differed by 0.01 eV per atom on average in the coupling's effect on the formation energy.", "The hull is built from a list of measured and predicted phases of these elements, in the same method. Most of those were relaxed by a learned potential and then loosely by DFT, which in a few left the potential's cell as it was.", "In our tests the cohesive energies of 22 transition metals missed by 0.4 eV per atom on average, and a compound carries its elements' errors in proportion.", "The states at the Fermi level are averaged over about 0.1 eV.", "A label such as Y1 counts that element's sites, in the structure's order.", "The formation energy is relative to hcp Y (ferromagnetic in r²SCAN, unlike the real metal; the moments lower that metal by about 40 meV per Y atom), fcc Pd (ferromagnetic in r²SCAN, unlike the real metal; the moments lower that metal by about 10 meV per Pd atom) and fcc Pt."], "structure": {"cell": {"a": 3.774, "b": 4.48, "c": 10.492}, "sites": [["Y", "1a", 0, 0, 0], ["Y", "1b", 0, 0.5, 0.2735], ["Y", "1c", 0.5, 0, 0.4951], ["Y", "1d", 0.5, 0.5, 0.7729], ["Pd", "1a", 0, 0, 0.7212], ["Pt", "1b", 0, 0.5, 0.5513], ["Pt", "1c", 0.5, 0, 0.2221], ["Pt", "1d", 0.5, 0.5, 0.0467]], "relaxed_in": "r²SCAN", "before_relaxation": {"source": "a calculated one from the Alexandria database", "space_group": "Pmm2", "cell": {"a": 3.801, "b": 4.48, "c": 10.581}, "sites": [["Y", "1a", 0, 0, 0], ["Y", "1b", 0, 0.5, 0.2744], ["Y", "1c", 0.5, 0, 0.495], ["Y", "1d", 0.5, 0.5, 0.7739], ["Pd", "1a", 0, 0, 0.7219], ["Pt", "1b", 0, 0.5, 0.5516], ["Pt", "1c", 0.5, 0, 0.2226], ["Pt", "1d", 0.5, 0.5, 0.047]]}}, "values": {"formation_energy_eV_per_atom": -1.242, "energy_above_hull_meV_per_atom": 9, "cohesive_energy_eV_per_atom": 5.95, "band_gap_eV": 0.0, "states_at_fermi_level_per_eV_per_atom": 0.67, "unenhanced_sommerfeld_coefficient_mJ_per_K2_per_mol_of_atoms": 1.58, "density_g_per_cm3": 9.8, "volume_Å3_per_atom": 22.17, "magnetic_order": "none", "formation_energy_with_spin_orbit_eV_per_atom": -1.217, "band_gap_with_spin_orbit_eV": 0.0, "states_at_fermi_level_with_spin_orbit_per_eV_per_atom": 0.67, "dimensions_of_bonding": 3, "is_polar": true, "nearest_neighbours_Å": {"Pd–Pt": 2.86, "Y–Pt": 2.86, "Y–Pd": 2.92}, "neighbours": {"Y1": "1 Pd at 2.92 Å, 6 Pt (4 at 2.97 and 2 at 3.00 Å) and 2 Y at 3.64 Å", "Y2": "7 Pt (1 at 2.91, 4 at 2.98 and 2 at 3.04 Å) and 8 Y (2 at 3.64, 4 at 3.74 and 2 at 3.77 Å)", "Y3": "5 Pt (1 at 2.86 and 4 at 2.99 Å), 2 Pd at 3.03 Å and 8 Y (2 at 3.68, 4 at 3.74 and 2 at 3.77 Å)", "Y4": "3 Pt (1 at 2.87 and 2 at 2.99 Å), 4 Pd at 2.98 Å and 8 Y (2 at 3.68, 2 at 3.77 and 4 at 3.78 Å)", "Pd": "2 Pt at 2.86 Å and 7 Y (1 at 2.92, 4 at 2.98 and 2 at 3.03 Å)", "Pt1": "2 Pd at 2.86 Å and 7 Y (1 at 2.91 and 6 at 2.99 Å)", "Pt2 and Pt3": "7 Y at 2.86 to 3.04 Å and 2 Pt at 2.90 Å"}, "shortest_distances_of_other_pairs_Å": {"Pd–Pd": 3.77}, "lowest_mixture_of_other_formulas": [{"formula": "YPt", "space_group": "Pnma", "share_of_atoms": 0.5, "formation_energy_eV_per_atom": -1.351, "structure_is_from": "the Materials Project"}, {"formula": "Y2PdPt", "space_group": "Pmc2_1", "share_of_atoms": 0.5, "formation_energy_eV_per_atom": -1.147, "structure_is_by_analogy": true}], "energy_above_that_mixture_meV_per_atom": 7}, "notes_on_the_results": {"notes": ["The crystal lies 9 meV per atom above another structure of this formula, one from OQMD in space group Pm. That structure has a formation energy of −1.251 eV per atom and 22.0 Å³ per atom, and is listed with 8 atoms in its primitive cell. On its own mesh of k-points, that structure's gap is zero in r²SCAN.", "No lower state came from starting with parallel spins."]}, "run_times": {"relaxation_and_ground_state": ["The learned potential PET-MAD, first guess at the structure, which DFT may not use (8 atoms): 12 s on 4 vCPUs (AMD EPYC).", "Our DFT code, r²SCAN single point, 5 runs (8 atoms): from 15 s (60 k-points, spin-polarised) to 33 s (504 k-points) on 4 vCPUs (AMD EPYC), summing to 1.9 min.", "Our DFT code, r²SCAN relaxation, 2 runs (8 atoms): 12 s (210 k-points, 6 steps) and 20 s (504 k-points, 5 steps) on 16 vCPUs (AMD EPYC).", "Our DFT code, r²SCAN single point with band energies (8 atoms, 252 k-points, bands at 237 k-points): 14 s on 16 vCPUs (AMD EPYC).", "Our DFT code, r²SCAN single point with density of states (8 atoms, 120 k-points, 960-point k-mesh for the density of states): 12 s on 16 vCPUs (AMD EPYC).", "Our DFT code, r²SCAN+SOC single point with density of states (8 atoms, 120 k-points, 960-point k-mesh for the density of states): 24 s on 16 vCPUs (AMD EPYC).", "Together these used 30 vCPU-minutes."]}}